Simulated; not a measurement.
{"material": "amorphous SiO₂/largely crystalline HfO₂ with an oxide layer of 50% B and 50% Sc", "family": "dipole layers between amorphous silica and largely crystalline hafnia", "design": {"dopant": "B", "codopant": "Sc", "share": 50}, "added_cations_1e14_per_cm2": {"B": 3.63, "Sc": 3.63}, "method": "Learned potentials made this structure. NEP89 quenched the two films, and PET-MAD relaxed them, and then, with every mass set to 25 u, melted the middle of the stack at 5000 K, held it at 3200 K for 4.5 ps, cooled it to 1400 K in 9 ps and then to 100 K, and relaxed it. r²SCAN at 500 eV (PAW, Γ point, dipole correction) then relaxed it for up to 12 steps, towards 0.12 eV/Å. Atoms tagged 0 stayed where the potentials put them, and those tagged 2 moved as one body. The undoped stacks' and crystalline oxides' values were calculated beforehand in the DFT code, with the same PAW files. A threshold shift is the vacuum step of a blank, which is the same stack with a layer of HfO₂, less this stack's.", "check_against_measurements": "This method missed its check: for six elements, differences between mean shifts were 0.32 V off, where 0.25 was allowed and predicting no change gives 0.44. That supports a large change's direction, and not its size. The other quantities are unchecked. No measured shift was compared for B. Measured with Sc alone, in other stacks: −0.05 V for a whole film of its oxide, with fixed charge taken out (Adachi et al., ECS Transactions 11(4), 157, 2007).", "limits": "There is no silicon channel, gate metal or fixed charge, and the layer was put at the interface by hand. The potentials have no explicit long-range electrostatics. PET-MAD's energies favour large dipoles more than r²SCAN's do, so it probably exaggerates differences between layers. The slab's free faces can set its gap. The melt's height is fixed by an assumed volume for each oxide, which the added thickness mostly repeats.", "note": "This is one small glass. Its step scatters from glass to glass by 0.6 to 1.2 V, depending on the layer, so only the mean of many is a prediction. A state's shares are as the DFT code divides it among the atoms, and another division would give other shares.", "zero_of_the_shifts": "The blank only adds HfO₂ to HfO₂, which should shift nothing, yet its vacuum step lies 0.26 ± 0.05 V from that of the stack with no layer, for an unknown cause. So the zero of these shifts is unsure by about that much, and those from the blank were mostly more negative than the measured ones. This layer's mean shift is negative from the blank and positive from the stack with no layer, so the calculation doesn't show which way it moves a threshold.", "threshold_shift_of_all_cells_V": {"mean": -0.208, "standard_error": 0.075, "cells": 126, "mean_from_the_stack_with_no_layer": 0.061}, "r2SCAN": {"vacuum_step_hafnia_less_silica_eV": -1.039, "slab_gap_eV": 4.299, "highest_filled_state_shares": {"O": 0.93, "Si": 0.01, "Hf": 0.02, "Sc": 0.02, "B": 0.02}, "lowest_empty_state_shares": {"O": 0.51, "Si": 0.27, "Hf": 0.08, "Sc": 0.13, "B": 0.0}, "threshold_shift_V": -0.786, "largest_force_left_eV_per_angstrom": 0.142, "dopants": {"B": {"effective_coordination_number": 3.14, "oxygen_bond_angstrom": 1.397, "share_of_its_oxygens_on_Si": 0.42, "share_of_its_oxygens_on_Hf": 0.25}, "Sc": {"effective_coordination_number": 4.8, "oxygen_bond_angstrom": 2.067, "share_of_its_oxygens_on_Si": 0.29, "share_of_its_oxygens_on_Hf": 0.53}}, "Si_O_Si_bridges": 43, "oxygens_on_one_Si": 9, "O_O_bonds": 0}, "structure_from_the_learned_potentials": {"cell_angstrom": [10.5, 10.5, 29.0], "elements": "O Si O O O O O O Si Si O O O Si O O O Si O O Si O O O Si Si O Si Si Si Si O O O O O O Si Si O Si O Si O O O O O Si Si O O O Si O O O Si O O Si O Si O O Si Si O O O O O Hf O O O Hf O O O O O O O O O Hf O Hf O O O O O O O Hf O O O O O Hf O Hf O O O Hf O Hf Hf Hf O O O Hf O Hf Hf O O O Hf Hf O Hf O Hf O O Hf O O O Hf O Hf Hf Hf O Hf O O O Sc B O B O Sc Sc O B O Sc O O O O O O O B", "tags": "11000011000111110101000110110001100010001001010111000100100101010110100021211122221122221212212211122111121222221212111121122122212211111212211111111111111111111111", "positions_angstrom": [[9.74, 3.98, 12.321], [0.72, 1.221, 9.552], [7.84, 9.416, 5.907], [8.157, 5.403, 7.697], [1.144, 0.239, 6.154], [3.814, 4.537, 5.895], [5.714, 8.189, 14.907], [7.031, 0.866, 9.785], [5.002, 1.686, 6.43], [2.759, 5.348, 6.857], [5.724, 2.92, 5.684], [5.036, 4.605, 12.713], [4.664, 0.085, 10.37], [0.9, 0.138, 12.374], [7.424, 5.031, 11.757], [6.586, 8.831, 10.562], [7.448, 3.324, 9.205], [9.003, 5.212, 11.582], [1.737, 1.59, 8.276], [2.153, 0.026, 13.393], [8.158, 5.497, 6.069], [0.932, 2.723, 5.956], [3.029, 6.828, 6.276], [9.303, 5.088, 9.986], [0.053, 7.865, 11.842], [9.995, 9.21, 8.96], [10.114, 8.404, 10.36], [0.379, 2.893, 11.957], [6.322, 9.556, 6.473], [4.019, 7.942, 6.892], [8.679, 4.283, 8.747], [5.297, 5.611, 10.228], [9.534, 6.639, 12.147], [1.177, 5.092, 6.756], [6.14, 9.698, 8.091], [0.122, 8.522, 5.911], [10.496, 1.448, 12.691], [4.744, 5.787, 8.754], [5.435, 4.437, 6.138], [9.903, 0.354, 9.009], [5.889, 5.549, 11.77], [5.652, 0.36, 5.813], [0.051, 3.935, 6.534], [2.66, 5.728, 13.77], [9.838, 3.474, 7.929], [5.242, 2.624, 10.442], [8.956, 8.503, 7.947], [1.386, 0.295, 10.79], [2.795, 9.602, 14.548], [6.316, 2.234, 9.274], [4.578, 7.365, 8.328], [5.369, 8.294, 6.06], [9.338, 4.465, 5.58], [6.502, 8.557, 12.187], [8.583, 6.984, 5.669], [2.973, 9.179, 6.801], [0.275, 2.563, 10.334], [1.333, 9.26, 6.758], [5.412, 1.902, 7.975], [1.832, 3.326, 12.388], [9.041, 8.372, 6.325], [5.934, 7.059, 12.307], [1.845, 1.586, 6.656], [6.584, 6.123, 15.685], [5.596, 4.886, 7.7], [4.615, 1.411, 11.294], [6.096, 10.039, 9.662], [3.397, 1.702, 6.247], [10.487, 9.298, 12.706], [3.217, 5.222, 8.44], [0.969, 8.95, 8.315], [6.674, 5.241, 5.44], [6.389, 7.829, 23.134], [6.47, 2.566, 19.486], [10.345, 6.09, 23.507], [4.187, 4.461, 17.705], [5.673, 4.398, 16.114], [9.235, 2.615, 19.868], [2.287, 9.586, 23.555], [5.092, 9.578, 23.504], [2.606, 4.331, 21.731], [10.386, 4.342, 21.544], [1.55, 7.738, 17.831], [6.527, 6.1, 19.795], [2.288, 6.08, 23.548], [7.862, 0.832, 21.743], [6.388, 0.829, 23.131], [7.534, 9.582, 23.56], [0.079, 4.31, 19.392], [10.392, 0.833, 21.547], [4.013, 7.798, 17.929], [10.338, 2.593, 23.498], [2.612, 0.831, 21.739], [6.706, 4.543, 17.897], [5.142, 7.823, 21.546], [7.864, 7.836, 21.75], [2.773, 9.434, 18.052], [10.212, 0.006, 15.605], [1.108, 1.089, 17.387], [5.135, 4.328, 21.538], [2.282, 2.585, 23.549], [4.111, 1.788, 12.686], [5.315, 0.79, 19.351], [1.613, 4.349, 17.849], [2.637, 2.596, 18.158], [10.394, 7.847, 21.555], [8.011, 8.083, 15.542], [7.858, 4.337, 21.738], [3.726, 6.08, 22.021], [7.529, 2.582, 23.549], [8.976, 6.086, 22.034], [1.138, 4.334, 23.127], [7.988, 6.188, 18.307], [5.141, 0.825, 21.543], [9.18, 4.325, 17.924], [5.091, 6.074, 23.499], [2.677, 6.099, 18.269], [1.261, 9.714, 19.352], [0.144, 7.876, 19.408], [5.415, 7.873, 19.438], [5.087, 2.581, 23.496], [9.269, 7.803, 18.012], [6.459, 0.703, 17.646], [1.144, 7.836, 23.137], [1.138, 0.835, 23.132], [3.961, 6.023, 19.858], [3.727, 9.582, 22.026], [7.534, 6.079, 23.558], [8.972, 2.586, 22.024], [6.663, 10.468, 14.819], [10.344, 9.594, 23.518], [3.722, 2.582, 22.02], [3.929, 2.659, 19.765], [6.486, 9.64, 19.696], [3.953, 9.609, 19.794], [7.882, 2.598, 18.028], [9.277, 9.596, 19.894], [6.384, 4.33, 23.126], [10.427, 0.849, 19.368], [8.98, 9.586, 22.038], [2.612, 7.834, 21.742], [5.379, 4.389, 19.466], [1.254, 2.487, 19.555], [9.25, 6.055, 19.902], [8.974, 0.88, 17.986], [5.521, 1.225, 15.864], [6.778, 7.488, 15.374], [6.905, 2.799, 16.15], [5.583, 9.52, 14.364], [2.03, 9.951, 16.016], [8.596, 9.612, 14.488], [3.418, 3.824, 13.434], [4.302, 10.115, 14.969], [0.818, 0.24, 16.272], [5.432, 9.543, 12.92], [7.918, 9.517, 18.236], [7.93, 8.854, 12.828], [1.53, 7.283, 12.238], [4.377, 3.079, 15.306], [6.769, 7.805, 17.972], [3.836, 0.867, 17.787], [1.245, 6.065, 19.682], [2.633, 8.047, 14.244], [2.286, 6.951, 13.411]]}, "structure_after_r2SCAN": {"cell_angstrom": [10.5, 10.5, 29.0], "elements": "O Si O O O O O O Si Si O O O Si O O O Si O O Si O O O Si Si O Si Si Si Si O O O O O O Si Si O Si O Si O O O O O Si Si O O O Si O O O Si O O Si O Si O O Si Si O O O O O Hf O O O Hf O O O O O O O O O Hf O Hf O O O O O O O Hf O O O O O Hf O Hf O O O Hf O Hf Hf Hf O O O Hf O Hf Hf O O O Hf Hf O Hf O Hf O O Hf O O O Hf O Hf Hf Hf O Hf O O O Sc B O B O Sc Sc O B O Sc O O O O O O O B", "tags": "11000011000111110101000110110001100010001001010111000100100101010110100021211122221122221212212211122111121222221212111121122122212211111212211111111111111111111111", "positions_angstrom": [[9.706, 4.003, 12.309], [0.681, 1.256, 9.491], [7.84, 9.416, 5.907], [8.157, 5.403, 7.697], [1.144, 0.239, 6.154], [3.814, 4.537, 5.895], [5.589, 8.351, 14.65], [6.951, 0.846, 9.844], [5.002, 1.686, 6.43], [2.759, 5.348, 6.857], [5.724, 2.92, 5.684], [5.108, 4.81, 13.051], [4.528, 0.192, 10.278], [0.786, 0.14, 12.212], [7.352, 4.931, 11.744], [6.251, 8.721, 10.382], [7.448, 3.324, 9.205], [8.922, 5.215, 11.581], [1.737, 1.59, 8.276], [2.141, 0.062, 13.057], [8.158, 5.497, 6.069], [0.932, 2.723, 5.956], [3.029, 6.828, 6.276], [9.262, 5.107, 9.996], [-0.096, 7.869, 11.806], [9.995, 9.21, 8.96], [10.028, 8.365, 10.318], [0.269, 2.878, 11.858], [6.322, 9.556, 6.473], [4.019, 7.942, 6.892], [8.679, 4.283, 8.747], [5.192, 5.586, 10.307], [9.364, 6.669, 12.156], [1.177, 5.092, 6.756], [6.14, 9.698, 8.091], [0.122, 8.522, 5.911], [10.348, 1.426, 12.531], [4.744, 5.787, 8.754], [5.435, 4.437, 6.138], [9.903, 0.354, 9.009], [5.877, 5.586, 11.836], [5.652, 0.36, 5.813], [0.051, 3.935, 6.534], [2.57, 5.783, 13.589], [9.838, 3.474, 7.929], [5.245, 2.664, 10.468], [8.956, 8.503, 7.947], [1.328, 0.306, 10.674], [2.658, 9.68, 14.29], [6.303, 2.24, 9.286], [4.578, 7.365, 8.328], [5.369, 8.294, 6.06], [9.338, 4.465, 5.58], [6.378, 8.646, 12.003], [8.583, 6.984, 5.669], [2.973, 9.179, 6.801], [0.183, 2.598, 10.242], [1.333, 9.26, 6.758], [5.412, 1.902, 7.975], [1.754, 3.23, 12.255], [9.041, 8.372, 6.325], [6.075, 7.097, 12.314], [1.845, 1.586, 6.656], [6.638, 6.398, 15.464], [5.596, 4.886, 7.7], [4.611, 1.435, 11.306], [5.954, 10.069, 9.62], [3.397, 1.702, 6.247], [10.397, 9.315, 12.627], [3.217, 5.222, 8.44], [0.969, 8.95, 8.315], [6.674, 5.241, 5.44], [5.894, 8.247, 22.561], [6.014, 2.965, 19.0], [9.85, 6.508, 22.935], [3.759, 4.957, 17.126], [5.372, 4.72, 15.477], [8.754, 3.014, 19.292], [1.792, 10.004, 22.982], [4.596, 9.996, 22.931], [2.11, 4.749, 21.158], [9.891, 4.76, 20.971], [1.095, 8.165, 17.34], [6.054, 6.498, 19.126], [1.792, 6.498, 22.976], [7.366, 1.25, 21.17], [5.892, 1.247, 22.558], [7.038, 10.001, 22.988], [-0.38, 4.721, 18.799], [9.897, 1.251, 20.974], [3.556, 8.23, 17.4], [9.842, 3.012, 22.925], [2.116, 1.249, 21.167], [6.254, 4.802, 17.335], [4.647, 8.241, 20.973], [7.369, 8.254, 21.177], [2.312, 9.855, 17.633], [9.969, 0.344, 15.09], [0.814, 1.387, 16.861], [4.64, 4.746, 20.965], [1.786, 3.003, 22.977], [4.199, 1.893, 12.718], [4.874, 1.215, 18.833], [1.175, 4.759, 17.269], [2.238, 3.021, 17.549], [9.899, 8.265, 20.982], [7.948, 8.34, 14.999], [7.363, 4.755, 21.165], [3.23, 6.498, 21.448], [7.033, 3.0, 22.976], [8.481, 6.504, 21.461], [0.642, 4.753, 22.555], [7.501, 6.575, 17.628], [4.645, 1.243, 20.97], [8.74, 4.704, 17.332], [4.595, 6.492, 22.927], [2.229, 6.507, 17.72], [0.782, 10.109, 18.898], [-0.344, 8.247, 18.857], [4.973, 8.281, 18.865], [4.591, 2.999, 22.924], [8.802, 8.211, 17.465], [6.085, 1.175, 17.157], [0.648, 8.254, 22.565], [0.643, 1.253, 22.559], [3.489, 6.437, 19.312], [3.232, 10.0, 21.453], [7.038, 6.497, 22.986], [8.476, 3.004, 21.451], [6.455, 10.662, 14.505], [9.848, 10.012, 22.946], [3.227, 3.0, 21.447], [3.452, 3.103, 19.183], [6.021, 10.056, 19.148], [3.502, 10.015, 19.297], [7.448, 2.978, 17.53], [8.79, 10.015, 19.336], [5.888, 4.748, 22.553], [9.998, 1.249, 18.821], [8.485, 10.004, 21.465], [2.117, 8.252, 21.17], [4.903, 4.792, 18.881], [0.794, 2.895, 18.923], [8.77, 6.447, 19.3], [8.604, 1.278, 17.392], [5.177, 1.522, 15.378], [6.734, 7.73, 15.016], [6.526, 3.138, 15.51], [5.421, 9.67, 14.13], [1.739, 10.197, 15.572], [8.412, 9.961, 14.068], [3.261, 3.898, 13.267], [4.13, 10.208, 14.736], [0.56, 0.544, 15.77], [5.247, 9.619, 12.672], [7.481, 9.943, 17.718], [7.818, 9.215, 12.366], [1.385, 7.277, 12.116], [3.889, 3.278, 15.103], [6.326, 8.272, 17.388], [3.445, 1.242, 17.29], [0.782, 6.447, 19.122], [2.5, 8.103, 14.083], [2.162, 7.009, 13.262]]}, "run_times": ["melt and quench of 2 cells with the learned potential PET-MAD, 64 runs (164 atoms): 2,344 to 6,112 s each on 4 vCPUs (AMD EPYC, Intel Xeon).", "r²SCAN relaxation, 128 runs (164 atoms): 100 to 1,274 s each on 16 vCPUs (AMD EPYC, Intel Xeon).", "HSE06 single point, 4 runs (164 atoms): 484 to 896 s each on 16 vCPUs (AMD EPYC, Intel Xeon)."]}